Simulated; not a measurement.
{"formula": "TiO2", "space_group": "P4_2/mnm", "property": "point defect", "of": {"defect": "Fe on Ti's site"}, "method": {"name": "HSE06 supercell at one k-point, with the atoms relaxed from where r²SCAN left them after a search in PBEsol, and corrected for its size", "program": "VASP 6.6.1, with our DFT code for the band gap and the permittivities, and pydefect 0.10.1 for the correction", "known_error": "Twelve levels of V to Ni in five semiconductors, none an oxide or halide, lay 0.2 eV too near the valence band on average and up to 0.75; those tests had no relaxation in the hybrid. This method failed a later check on 3d metals on a host atom's site, though it would have passed without the cases in Ge. It missed 10 of 29 measured levels, and we allowed at most a fifth. With each missed one put at a band edge, it was off by 22% of the gap on average, and a guess of mid-gap by 22%. That leaves out 16 more, which it hadn't settled or hadn't been run for. Of the 14 in hosts other than Ge it missed 1, and was off by 9%, against that guess's 22%."}, "notes": ["Charges from +4 to −4 were calculated, in a supercell of 78 atoms whose images lie 9.7 Å apart. There, at one mean-value k-point, away from Γ, VASP relaxed 56 defect structures with PBEsol, and then, with r²SCAN, the best at each charge that the defect held. A relaxation stops, often at its first step in the second functional, once it is predicted to gain under 4 meV more in the first or 8 meV in the second, and that gain is counted. One that runs out of steps may have up to 50 meV left. The size correction (after Kumagai and Oba) uses a static permittivity of over 200.", "VASP then relaxed the perfect cell and ten of the defect's structures in HSE06, on the same lattice. The perfect cell's atoms moved by up to 0.01 Å, which gained 0.03 eV, and the defect's structures were given the same moves beforehand. The valence-band top is the perfect cell's highest level, moved by r²SCAN's step from its k-point to the true top. The gap of 3.40 eV is HSE06's by our DFT code on r²SCAN's structure, plus the 0.02 eV by which relaxing widened it at the cell's k-point.", "The remaining notes are on the crystal's structure and ground state.", "A real form can lie above another if it is made at high pressure or temperature. DFT can also misrank two forms, as r²SCAN puts rutile above anatase, and hcp Co above bcc.", "The gap in r²SCAN is typically 20 to 30% too narrow, by our tests."], "caution": "Some of these results are doubtful; see the notes after them.", "structure": {"cell": {"a": 4.597, "c": 2.954}, "sites": [["Ti", "2a", 0, 0, 0], ["O", "4f", 0.3046, 0.3046, 0]], "relaxed_in": "r²SCAN", "starting_structure": "a measured one from the Crystallography Open Database"}, "values": {"stable_charges": null, "transition_levels": null}, "ground_state": {"method": "r²SCAN", "program": "our DFT code", "energy_above_hull_meV_per_atom": 14, "magnetic_order": "none"}, "notes_on_the_results": {"notes": ["With r²SCAN, VASP also ran the states that are stable or nearly so in a larger supercell, of 192 atoms whose images lie 13.0 Å apart, but at a charge of +4, a filled level lies too near an empty one there to be sure that it holds its electrons. So they all keep the first cell's energies, of which that state's is less sure than usual.", "Its levels in HSE06 aren't settled, since not every run finished soundly.", "Counting from the valence-band top, the study from r²SCAN's energies, in HSE06's gap of 3.38 eV on r²SCAN's structure, has (+4/+1) at 0.02 eV; (+1/0) at 0.98 eV; (0/−1) at 1.12 eV; (−1/−2) at 2.55 eV.", "These further numbers aren't settled. By HSE06's own states, at +3, +2, +1, 0, −1 and −2, (+3/0) lies 0.41 eV above the valence-band top, (0/−1) lies 0.51 eV above the valence-band top and (−1/−2) lies 0.90 eV below the conduction-band bottom.", "This defect has settled charges or levels only in r²SCAN, so no other functional confirms them.", "Across a series of dopants on Ti's site in this crystal, r²SCAN, HSE06 and DD-RSH-CAM mostly agree on the trend of the levels that all three give as values. Among 10 dopants, 41 pairs of those levels have the same charges and lie at least 5% of the gap apart in some functional, and all three put 37 of these pairs in the same order. That leaves out any level that one of them doesn't settle, on which they may agree less. On whether a dopant can turn positive, negative, both or neither anywhere in the gap, they agree for 12 of the 13 whose stable charges all three give.", "The remaining notes are on the crystal's structure and ground state.", "The crystal lies 14 meV per atom above another structure of this formula, a measured one (COD 7206075) in space group I4_1/amd."]}, "run_times": {"this_property": ["Our DFT code, r²SCAN single point (6 atoms, 144 k-points): 5 s on 4 vCPUs (AMD EPYC).", "Our DFT code, HSE06 single point with band energies (6 atoms, 200 k-points, bands at 3 k-points): 17 s on 16 vCPUs (AMD EPYC).", "Our DFT code, r²SCAN single point with band energies (6 atoms, 490 k-points, bands at 4 k-points): 9 s on 4 vCPUs (Intel Xeon).", "Our DFT code, r²SCAN DFPT Γ-point phonons, permittivity and Born charges with their ground state (6 atoms, 216 k-points, further k-points of its own for the field's response): 23 s on 4 vCPUs (AMD EPYC).", "Our DFT code, r²SCAN DFPT Γ-point phonons with their ground state (6 atoms, 882 k-points): 14 s on 16 vCPUs (AMD EPYC).", "pydefect, finite-size charge corrections, 72 runs: 1 to 5 s each on 4 vCPUs, summing to 2.8 min.", "Its runs, timed or not, include those on the perfect crystal, and the semilocal search for the defect's structures."]}}